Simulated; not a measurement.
{"fragment": "Ta(CO)4", "formula": "TaC4O4", "face": "TaSi₂(10-12)", "about": "Part of a network of reactions for the thermal atomic layer deposition of TaSi2 on itself. The slab was cut from the crystal at rev-vdW-DF2's lattice (a = 4.800, c = 6.586 Å), and is 7.6 Å thick, with its lowest 52% of atoms held and Si outermost. In rev-vdW-DF2 it had the lowest surface energy of 24 endings of 6 low-index faces that aren't polar, each in its smallest cell, at chemical potentials midway between those of the film's equilibria with its two neighbouring solids. In rev-vdW-DF2's tests of this slab with Cl, CO and an adatom, a finer k-mesh than the energies' moved an energy of adsorption by up to 0.009 eV (0.6%), a wider cell (where the site was the same) by 0.01 eV (0.7%), and more held layers by 0.06 eV (3.8%), where the percentages are of those energies' mean size.", "method": "Plane-wave PAW DFT. rev-vdW-DF2 made the structures and vibrations, from starts that learned potentials proposed, and r²SCAN+rVV10, optB88-vdW and RPBE are single points on those structures. optB88-vdW is close kin to rev-vdW-DF2, so their agreement shows little, and RPBE has no dispersion, so it binds large fragments too weakly. A star marks what is adsorbed. Each fragment is alone in its cell on a clean face, where a film that grows is crowded and rough. Energies are electronic, with no zero-point energy unless they say so. The slab is Ta27Si60, with its lowest 45 atoms held, in a cell of 1.53 nm² by 25 Å, with a dipole correction. Its k-mesh is 2×2 shifted for structures and 3×3 shifted for energies, which are extrapolated from a Gaussian smearing of 0.2 eV. Each energy had a search for lower electronic states. rev-vdW-DF2's also tested for a magnet, and the other methods have spin only where it found one. Free molecules and solids were relaxed in rev-vdW-DF2 too, in cells and meshes of their own, and each method has one cutoff for them and the slab. Atoms count as bonded within 1.22 times the sum of their covalent radii plus 0.1 Å, and hollows of different stacking aren't told apart. Wavenumbers are with the slab held still, so by the reduced mass the stretch of a bond to one of its atoms is too low, by up to about half where that atom is much the lighter.", "search": "The learned potential PET-MAD relaxed 112 starts, which were made by docking it at random sites. It then tried 96 changes to the lowest. Another learned potential relaxed 144 more starts. DFT relaxed 5 of the proposed structures.", "known_errors": ["Against 9 binding energies of H, O and small molecules on Ru, Rh and Ir, derived from measurements, the mean absolute error was 0.33 eV (29% of the mean size) in rev-vdW-DF2, 0.49 (43%) in r²SCAN+rVV10, 0.33 (29%) in optB88-vdW and 0.29 (25%) in RPBE. In rev-vdW-DF2, all of them were too strong. RPBE's error is mostly that of NH₃ and two alkanes, which it binds too weakly or not at all. In rev-vdW-DF2, 7 differences between them of over 0.2 eV (0.61 on average) were 25% off, and 100% had the right sign. So rev-vdW-DF2 missed our pass mark (0.2 eV and 25%, with differences under 50% off and 85% right in sign). Trends between faces are barely tested. No measured case had a halogen, a precursor or a large ligand, or was on Mo or a compound.", "In all 26 whole reactions that were checked against tabulated enthalpies (of metal halides, carbonyls and RuO₄), all four methods put the way from the gaseous precursor to the film too far uphill, by a mean 1.6 to 1.9 eV a molecule (47% to 57% of the mean size). Their spread doesn't show this error, and how it's shared among the steps is unknown.", "A random 75 early fragments were searched again, about three times as hard and from another seed. In rev-vdW-DF2 that found a state over 0.1 eV lower (3% of a mean formation energy) in 6 of them, by at most 0.8 eV. The larger ones among them had had about 50 to 65 starts on PET-MAD, where later ones have 112."], "first_starts_that_became_something_else_on_PET-MAD": {"Ta(CO)3* + CO*": 5, "Ta(OCCO)(CO)2*": 4, "TaOC(CO)3*": 3, "TaC(CO)3* + O*": 1, "others": 1}, "formation_energy_eV": {"reaction": "Ta(solid) + 4 CH4(g) + 4 H2O(g) → Ta(CO)4* + 12 H2(g)", "rev-vdW-DF2": 5.98, "r²SCAN+rVV10": 7.01, "optB88-vdW": 5.64, "RPBE": 7.61, "range": "1.97 eV, 30% of their mean size (1.37 eV without RPBE)", "signs": "agree"}, "in_rev-vdW-DF2": {"bonded": "Ta to 5 Si and 2 Ta; C to 1 Si and 2 Ta; O to 2 Ta", "bonds_to_the_slab_Å": {"Ta1–Si(s)": [2.59, 2.88, 2.92, 2.93, 3.14], "Ta1–Ta(s)": [3.09, 3.28], "C4–Si(s)": [1.9], "C4–Ta(s)": [2.18, 2.33], "O5–Ta(s)": [2.23, 2.32]}, "own_bonds_Å": {"Ta1–C2": 2.1, "C2–O3": 1.16, "Ta1–C4": 2.44, "C4–O5": 1.36, "Ta1–C6": 2.08, "C6–O7": 1.16, "Ta1–C8": 2.11, "C8–O9": 1.15}, "bader_charge_e": -1.41, "bader_charges_e": {"Ta1": 1.44, "C2": 0.72, "O3": -1.1, "C4": -0.7, "O5": -1.06, "C6": 0.69, "O7": -1.11, "C8": 0.81, "O9": -1.09}, "work_function_eV": {"clean": 4.94, "with_it": 5.07}, "d_band_centre_of_the_bonded_atoms_when_clean_eV": 0.62, "largest_move_of_a_slab_atom_Å": 1.29, "wavenumbers_cm-1": "45 49 58 76 82 83 90 103 130 264 309 341 360 380 387 399 409 418 436 450 476 481 630 1086 1911 1940 1988", "poses_and_their_eV_above_it_on_the_structures_mesh": [["Ta to 5 Si and 2 Ta; C to 1 Si and 2 Ta; O to 2 Ta", 0.0], ["Ta to 3 Si and 2 Ta; C to 1 Si and 2 Ta; O to 1 Ta", 0.02], ["Ta to 3 Si and 1 Ta; C to 1 Si and 2 Ta", 0.11], ["Ta to 3 Si and 2 Ta; C to 2 Si and 1 Ta; O to 1 Si", 0.14]], "structure_Å": "Ta1 0.00 0.00 0.98; C2 0.51 1.53 2.31; O3 0.80 2.31 3.11; C4 -2.17 0.96 0.42; O5 -3.44 0.62 0.75; C6 1.42 -1.09 2.05; O7 2.16 -1.70 2.70; C8 -1.26 -0.81 2.47; O9 -1.95 -1.22 3.30; Si(s) 0.06 0.04 -1.61; Ta(s) 0.86 2.62 -0.79; Ta(s) -2.43 -0.89 -0.70; Si(s) 1.86 -1.58 -0.64; Si(s) 2.56 0.87 -0.02; Si(s) -0.66 -2.67 -0.04; Si(s) -1.44 2.71 0.29; Ta(s) -3.71 1.86 -1.08"}, "notes_on_the_results": {"doubts": ["It moves an atom of the slab by 1.29 Å, so it doesn't simply lie on the face as that was cut."]}, "run_times": ["a search for a fragment's poses with the learned potential PET-MAD (96 atoms): 921 s on 16 vCPUs (AMD EPYC).", "relaxations with a learned potential, and not DFT (96 atoms): 60 s on one shared H100.", "rev-vdW-DF2 relaxation of a slab, 6 runs (87 to 96 atoms): 36 to 898 s each on 16 vCPUs (AMD EPYC, Intel Xeon).", "rev-vdW-DF2 single point on a slab, with a search for lower electronic states, 4 runs (87 to 96 atoms): 24 to 328 s each on 16 vCPUs (AMD EPYC).", "r²SCAN+rVV10 single point on a slab, with a search for lower electronic states, 2 runs (87 to 96 atoms): 135 to 443 s each on 16 vCPUs (AMD EPYC, Intel Xeon).", "optB88-vdW single point on a slab, with a search for lower electronic states, 2 runs (87 to 96 atoms): 43 to 67 s each on 16 vCPUs (AMD EPYC).", "RPBE single point on a slab, with a search for lower electronic states, 2 runs (87 to 96 atoms): 48 to 54 s each on 16 vCPUs (AMD EPYC).", "rev-vdW-DF2 force constants of an adsorbate by finite differences in the DFT code, 2 runs (96 atoms): 452 to 1,029 s each on 16 vCPUs (AMD EPYC, Intel Xeon)."]}